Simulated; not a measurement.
{"formula": "Ni5ZnAl6", "space_group": "Cmmm", "property": "Bader charges", "method": {"name": "r²SCAN, with Bader's analysis of the density", "program": "our DFT code", "known_error": "In our tests on over 100 crystals, our DFT code's and VASP's mean charges of an element differed by 0.01 e in the median, and by about 0.3 e at most, in perchlorates, where our DFT code's match a calculation with all the electrons."}, "notes": ["Sites are numbered by element in the order of the structure's list, and are given only where an element's atoms differ by 0.05 e or more.", "A Bader charge is not an oxidation state: in a salt it's usually smaller, and in an alloy it also counts how the atoms share the space.", "Our own script averages the atoms' charges, and gives any maximum of the density on a bond between two like atoms of a non-metal or metalloid to those atoms.", "Electrons between the atoms, as in an electride, count as an atom's unless the density has a maximum there."], "structure": {"cell": {"a": 4.08, "b": 12.26, "c": 5.822}, "sites": [["Ni", "2a", 0, 0, 0], ["Ni", "4i", 0, 0.3358, 0], ["Ni", "4j", 0, 0.3347, 0.5], ["Zn", "2d", 0, 0, 0.5], ["Al", "4l", 0, 0.5, 0.2383], ["Al", "8n", 0, 0.1716, 0.244]], "relaxed_in": "r²SCAN", "starting_structure": "a calculated one from the Alexandria database"}, "values": {"mean_charges_e": {"Ni": -1.91, "Zn": -1.05, "Al": 1.77}, "charges_of_unlike_sites_e": {"Ni1": -1.94, "Ni2": -1.97, "Ni3": -1.84}, "mean_basin_volumes_Å3": {"Ni": 18.2, "Zn": 16.6, "Al": 6.4}}, "ground_state": {"method": "r²SCAN", "program": "our DFT code", "energy_above_hull_meV_per_atom": 57, "magnetic_order": "none"}, "run_times": {"this_property": ["Our DFT code, r²SCAN single point with Bader charges (12 atoms, 576 k-points): 55 s on 4 vCPUs (AMD EPYC)."]}}